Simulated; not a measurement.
{"formula": "MgSi(BO3)2", "space_group": "R-3", "property": "effective masses", "method": {"name": "r²SCAN without spin–orbit coupling or phonons, as the bare bands' conductivity masses, averaged over each edge's carriers at 300 K", "program": "The DFT code and BoltzTraP2 26.3.1", "known_error": "In our tests against HSE06 with spin–orbit coupling, r²SCAN's mean masses were 8% off for the electrons of 12 semiconductors and 13% off for the holes of nine, which were mostly too light."}, "notes": ["A carrier's mass is the harmonic mean over directions.", "The distance to the next band is the least at one k-point, among the states within 0.1 eV of the edge.", "Coordinates of k are in the reciprocal axes of the conventional cell.", "The remaining notes are on the crystal's structure and ground state.", "The gap in r²SCAN is typically 20 to 30% too narrow, by our tests."], "values": {"electron_mass_mₑ": 1.3, "electron_masses_by_direction_mₑ": {"in the ab plane": 0.98, "along c": 2.9}, "electron_density_of_states_mass_mₑ": 1.4, "effective_density_of_conduction_states_at_300_K_per_cm3": 4.3e+19, "conduction_bottom_at": "zone-boundary point k = (0, 0, 1.5)", "distance_to_the_next_conduction_band_eV": 1.62, "hole_mass_mₑ": 2.1, "hole_masses_by_direction_mₑ": {"in the ab plane": 1.8, "along c": 3.5}, "hole_density_of_states_mass_mₑ": 5.5, "effective_density_of_valence_states_at_300_K_per_cm3": 3.2e+20, "valence_top_at": "Γ", "distance_to_the_next_valence_band_eV": 0.0}, "structure": {"cell": {"a": 4.486, "c": 14.096}, "sites": [["Mg", "3a", 0, 0, 0], ["Si", "3b", 0, 0, 0.5], ["B", "6c", 0, 0, 0.2388], ["O", "18f", 0.0106, 0.3794, 0.9079]], "relaxed_in": "r²SCAN", "starting_structure": "a calculated one from the Alexandria database"}, "ground_state": {"method": "r²SCAN", "program": "dft", "energy_above_hull_meV_per_atom": 61, "magnetic_order": "none"}, "notes_on_the_results": {"notes": ["Two bands meet at the valence top, to within 5 meV."]}, "run_times": {"this_property": ["r²SCAN single point with band energies, 3 runs (10 atoms, 100 k-points): from 5 s (bands at 1 k-point) to 9 s (bands at 262 k-points) on 4 vCPUs (AMD EPYC), summing to 21 s.", "r²SCAN single point with band energies, 3 runs (10 atoms, 100 k-points): from 5 s to 6 s (both of those: bands at 320 k-points) on 16 vCPUs (AMD EPYC), summing to 17 s.", "BoltzTraP2, band interpolation and Boltzmann transport (10 atoms, 5 bands, 631 irreducible k-points): 10 s on 4 vCPUs (Intel Xeon).", "Together these used 6.6 vCPU-minutes."]}}